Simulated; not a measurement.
{"series": "Core levels after a step on several surfaces: first SiH₄ dissociates at its bond to H; then the fragment gives H to the face; and in this step the fragment gives H to the face", "what_changes": "the surface", "about": "These values are gathered from the members' own records, and the series may have further members that aren't given here. A pair of members is compared in the methods that have both. The methods disagree on it if two put it in opposite orders, each by more than any stated margin, and it's otherwise too close to tell if one is within that margin. Signs are counted likewise. A percentage is null where the mean size is within the margin. Agreement between methods doesn't show that they're right.", "quantities": [{"quantity": "Si 2p3/2 binding energy from the Fermi level, in eV", "methods_and_checks": ["Plane-wave PAW DFT in VASP 6.6.1, as the difference of total energies with and without a core hole, corrected on a surface for the hole's periodic images. Each functional takes the same structure, which r²SCAN+rVV10 in our DFT code relaxed, mostly from a learned potential's proposal. Each element's binding energies are tied to one measured line, so the functionals' agreement on their size shows little, and it's their changes between members that test them. The runs have a frozen core, and on our test molecules r²SCAN's 2p shifts of Al, Si, P and S were on average 6 to 7% larger than all-electron PySCF's, by up to 0.6 eV, and some metals' were off by as large a share or more. A small shift whose initial- and final-state parts nearly cancel can be off by a larger one. A member with unlike atoms of an element gives the sort that its note names. Unless the quantity names an element, that atom can be of another element from one member to the next, as the one that binds comes first. Outside metals each face has its own zero, its vacuum level, so a change of binding energy between faces includes that of their potentials, and spectra wouldn't show it as it stands. Members can differ in their site and coverage, and their own records have the known errors."], "members": [{"member": "bare Co(0001)", "note": "2p3/2 of Si in SiH, bonded to H, and to 3 Co of the surface; its sort is unchecked against measurements", "r²SCAN": 99.05, "RPBE": 99.14, "PBEsol": 99.25}, {"member": "bare Cu(111)", "note": "2p3/2 of Si in SiH, bonded to H, and to 4 Cu of the surface; its sort is unchecked against measurements", "r²SCAN": 98.85, "RPBE": 98.97, "PBEsol": 99.11}, {"member": "bare Mo(110)", "note": "2p3/2 of Si in SiH, bonded to H, and to 4 Mo of the surface; its sort is unchecked against measurements", "r²SCAN": 98.56, "RPBE": 98.67, "PBEsol": 98.79}, {"member": "bare Ru(0001)", "note": "2p3/2 of Si, bonded to 3 Ru of the surface; its own record has a doubt; its sort is unchecked against measurements", "r²SCAN": 98.41, "RPBE": 98.52, "PBEsol": 98.7}, {"member": "bare W(110)", "note": "2p3/2 of Si in SiH, bonded to H, and to 4 W of the surface; its sort is unchecked against measurements", "r²SCAN": 98.61, "RPBE": 98.72, "PBEsol": 98.84}], "agreement": {"margin": 0.1, "all methods": {"on_each_member's_sign": {"agree": 5, "disagree": 0}, "on_each_pair's_order": {"agree": 8, "disagree": 0, "too_close_to_tell": 2}}, "RPBE against r²SCAN": {"on_each_member's_sign": {"agree": 5, "disagree": 0}, "on_each_pair's_order": {"agree": 9, "disagree": 0, "too_close_to_tell": 1}, "mean_difference": 0.108, "mean_absolute_difference_as_percent_of_the_mean_size": 0.1, "mean_absolute_difference_in_changes_between_members_as_percent_of_their_mean_size": 3.8}, "PBEsol against r²SCAN": {"on_each_member's_sign": {"agree": 5, "disagree": 0}, "on_each_pair's_order": {"agree": 8, "disagree": 0, "too_close_to_tell": 2}, "mean_difference": 0.242, "mean_absolute_difference_as_percent_of_the_mean_size": 0.2, "mean_absolute_difference_in_changes_between_members_as_percent_of_their_mean_size": 13.4}}}, {"quantity": "shift from the substrate's own line, of a surface atom that the species has changed, in eV", "methods_and_checks": ["Plane-wave PAW DFT in VASP 6.6.1, as the difference of total energies with and without a core hole, corrected on a surface for the hole's periodic images. Each functional takes the same structure, which r²SCAN+rVV10 in our DFT code relaxed, mostly from a learned potential's proposal. Each element's binding energies are tied to one measured line, so the functionals' agreement on their size shows little, and it's their changes between members that test them. The runs have a frozen core, and on our test molecules r²SCAN's 2p shifts of Al, Si, P and S were on average 6 to 7% larger than all-electron PySCF's, by up to 0.6 eV, and some metals' were off by as large a share or more. A small shift whose initial- and final-state parts nearly cancel can be off by a larger one. A member with unlike atoms of an element gives the sort that its note names. Unless the quantity names an element, that atom can be of another element from one member to the next, as the one that binds comes first. Outside metals each face has its own zero, its vacuum level, so a change of binding energy between faces includes that of their potentials, and spectra wouldn't show it as it stands. Members can differ in their site and coverage, and their own records have the known errors."], "members": [{"member": "bare Co(0001)", "note": "2p3/2 of surface Co bonded to H and 9 Co, and to Si of the species; its own record has a doubt; its sort is unchecked against measurements", "r²SCAN": 0.01, "RPBE": -0.04, "PBEsol": -0.07}, {"member": "bare Cu(111)", "note": "2p3/2 of surface Cu bonded to 9 Cu, and to Si of the species; the mean of 1 at -0.11 and 2 at 0.28 in r²SCAN; its sort is unchecked against measurements", "r²SCAN": 0.15, "RPBE": 0.16, "PBEsol": 0.16}, {"member": "bare Mo(110)", "note": "3d5/2 of surface Mo bonded to H and 10 Mo, and to Si of the species; its sort is unchecked against measurements", "r²SCAN": -0.2, "RPBE": -0.22, "PBEsol": -0.23}, {"member": "bare Ru(0001)", "note": "3d5/2 of surface Ru bonded to H and 9 Ru, and to Si of the species; its own record has a doubt; its sort is unchecked against measurements", "r²SCAN": -0.32, "RPBE": -0.32, "PBEsol": -0.32}, {"member": "bare W(110)", "note": "4f7/2 of surface W bonded to 10 W, and to Si of the species; its sort is unchecked against measurements", "r²SCAN": -0.36, "RPBE": -0.35, "PBEsol": -0.34}], "agreement": {"margin": 0.1, "all methods": {"on_each_member's_sign": {"agree": 4, "disagree": 0, "too_close_to_tell": 1}, "on_each_pair's_order": {"agree": 8, "disagree": 0, "too_close_to_tell": 2}}, "RPBE against r²SCAN": {"on_each_member's_sign": {"agree": 4, "disagree": 0, "too_close_to_tell": 1}, "on_each_pair's_order": {"agree": 8, "disagree": 0, "too_close_to_tell": 2}, "mean_difference": -0.01, "mean_absolute_difference_as_percent_of_the_mean_size": 8.7, "mean_absolute_difference_in_changes_between_members_as_percent_of_their_mean_size": 11.1}, "PBEsol against r²SCAN": {"on_each_member's_sign": {"agree": 4, "disagree": 0, "too_close_to_tell": 1}, "on_each_pair's_order": {"agree": 8, "disagree": 0, "too_close_to_tell": 2}, "mean_difference": -0.016, "mean_absolute_difference_as_percent_of_the_mean_size": 13.5, "mean_absolute_difference_in_changes_between_members_as_percent_of_their_mean_size": 17.8}}}]}